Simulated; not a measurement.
{"formula": "NbW4Si10", "space_group": "I4/mmm", "property": "optical response and colour of a metal", "method": {"name": "r²SCAN", "program": "dft", "known_error": "In our tests on 21 metals, its reflectance near 633 nm missed the measured one by 4 percentage points in the median, but by 19 to 28 in copper, TiN and AuAl₂, and in an earlier test by 38 in VN."}, "notes": ["The spectrum is that of independent particles, without local fields or spin–orbit coupling. The free electrons' damping isn't calculated, but taken as 0.1 eV. The transitions between bands are smeared by 0.1 eV, and their lifetimes, which would smooth peaks and dips, are left out.", "A reflectance is a flat surface's at normal incidence, and the colour is that of its mirror reflection in daylight. They and ε are means over polarisations. The film is free-standing and has that mean ε, and the sunlight is AM1.5G. The sphere is far smaller than the wavelength, and a value for a range is a mean over photon energy.", "The lowest plasmon is taken as the first energy at which ε₁ rises through zero with an ε₂ under 2, or under 5 if that zero is sharp."], "structure": {"cell": {"a": 3.219, "c": 39.461}, "sites": [["Nb", "2a", 0, 0, 0], ["W", "4e", 0, 0, 0.2006], ["W", "4e", 0, 0, 0.3982], ["Si", "4e", 0, 0, 0.0683], ["Si", "4e", 0, 0, 0.1341], ["Si", "4e", 0, 0, 0.2668], ["Si", "4e", 0, 0, 0.3322], ["Si", "4e", 0, 0, 0.4652]], "relaxed_in": "r²SCAN", "starting_structure": "a calculated one, made by putting other elements into a structure from the Materials Project or the Crystallography Open Database and relaxing it with the learned potential PET-OMat"}, "values": {"unscreened_plasma_energy_of_free_electrons_eV": 3.07, "least_unscreened_plasma_energy_over_polarisations_eV": 2.3, "polarisation_of_plasmon_and_onset": "across c", "lowest_plasmon_eV": null, "interband_onset_eV": null, "reflectance_percent": {"450 nm": 52, "550 nm": 47, "633 nm": 44, "650 nm": 43}, "permittivity_at_633_nm": {"ε1": 23, "ε2": 7.9}, "interband_ε2": {"0.5 eV": 12, "0.75 eV": 9.3, "1 eV": 10, "1.25 eV": 7.5, "1.5 eV": 7.1, "2 eV": 8.4, "3 eV": 23, "5 eV": 23}, "colour_CIELAB": {"L*": 74, "a*": 0, "b*": -5, "C*": 5}, "sunlight_absorbed_by_an_opaque_piece_percent": 55, "daylight_through_a_10_nm_film_percent": 23, "width_of_hyperbolic_range_eV": 0.0, "absorption_of_a_small_sphere_in_water_um2_per_um3": {"400 to 700 nm": 4.4, "700 to 1350 nm": 2.9}, "mean_interband_ε2_from_800_to_2500_nm": 8.9}, "ground_state": {"method": "r²SCAN", "program": "dft", "energy_above_hull_meV_per_atom": 20, "magnetic_order": "none"}, "notes_on_the_results": {"notes": ["The free electrons' plasma energy is 3.07 eV (3.4 across c and 2.3 along c). The plasmon is given for light polarised across c, where the crystal conducts best. That polarisation's ε₁ first rises through zero at 0.73 eV, but with an ε₂ of 11 that is too damped to count as a plasmon. That polarisation has no plasmon up to 21 eV.", "Up to 8 eV, the mean ε₂ of the transitions between bands has local peaks of 25 at 2.8 eV and 26 at 5.4 eV. For light polarised across c, the ε₂ of the transitions between bands is already over 1 at 0.3 eV, the lowest energy that is looked at, so no onset is given.", "At 633 nm, depending on the polarisation, it reflects 41% across c and 50% along c, a contrast of 9 points.", "Between 0.5 and 5 eV, a small sphere of it in water absorbs with its most prominent peak at 0.70 eV, where its cross-section for each volume is 5.2 μm² per μm³ and ε is −1.9 + 11i for the polarisation that absorbs most. By 5 eV that cross-section has risen further, to 20. The sphere's plasmon needs ε₁ near −3.5 and a small ε₂.", "From 0.38 eV to 0.72 eV, ε₁ is negative for one polarisation and positive for another, and that is the widest of several such stretches. But to count as hyperbolic it has to be larger in size than ε₂ in both, and no such range is 0.05 eV wide. Within that stretch it comes nearest at 0.62 eV, where ε is −8.9 + 12i across c and 14 + 18i along c."]}, "run_times": {"this_property": ["r²SCAN single point with independent-particle optics (15 atoms, 400 k-points, 89 empty bands, k·p interpolation between the k-points): 49 min on 4 vCPUs (Intel Xeon)."]}}